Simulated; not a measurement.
{"formula": "SrSnV2O8", "space_group": "C2/c", "property": "doping limits", "method": {"name": "r²SCAN supercells of the charged native defects, at one k-point, corrected for their size, and set against HSE06's band edges", "program": "VASP 6.6.1, with our DFT code for the band edges and the permittivity, and pydefect 0.10.1 for the correction", "known_error": "Where two crystals' limits differed by 0.75 eV or more, the one with the lower value had reached the higher measured carrier density in 26 of 26 p-type pairs, mostly against three oxides, and 36 of 47 n-type ones, and in wide gaps the limits can be too hopeful by 0.7 eV or more."}, "notes": ["The limits are from vacancies of Sr, Sn, V and O; the vacancy of a whole VO₄ ion; interstitial Sr, Sn, V and O; the antisites O on Sr, O on V, O on Sn, Sr on O, V on O, V on Sr, V on Sn, Sn on O, Sn on Sr, Sr on Sn and Sn on V. Of the sites of O, only three were calculated. Net charges are in brackets, with any spin. With its electrons paired, each is taken at its usual charges, or, if it has none, at growing charges of both signs, up to one that is too great for it, and beyond 4 only as far as its ions' full charges lead. Unpaired electrons are tried where one of those states has a level for them. A listed state needn't be the defect's stable one anywhere in the gap, and at a high charge may include carriers that the host traps beside it. No molecular ion was calculated as an interstitial. The supercell has 96 atoms, and its images lie 10.3 Å apart. There, at one mean-value k-point, away from Γ, VASP relaxed 173 defect structures with PBEsol, and then, with r²SCAN, each defect's best at each charge that it held. A relaxation stops, often at its first step in the second functional, once it is predicted to gain under 4 meV more in the first or 8 meV in the second, and that gain is counted. One that runs out of steps may have up to 50 meV left. The size correction (after Kumagai and Oba) uses a static permittivity of 7.3 to 10.4 by axis.", "A limit is the Fermi level at which the first of these native defects costs nothing, and says nothing of whether a dopant dissolves or is shallow.", "The remaining notes are on the crystal's structure and ground state.", "In our tests on thirteen oxides of pentavalent V, the gap in r²SCAN was from 13% narrower than the measured one to 30% wider, and more often wider."], "caution": "Some of these results are doubtful; see the notes after them.", "values": {"host_band_gap_eV": 4.86, "p_type_limit_above_valence_band_eV": 1.6, "n_type_limit_below_conduction_band_eV": 0.66, "growth_for_these_limits": "the best for each doping", "are_only_lower_bounds": true}, "structure": {"cell": {"a": 16.718, "b": 5.669, "c": 8.583, "beta": 118.91}, "sites": [["Sr", "4e", 0, 0.6724, 0.25], ["Sn", "4c", 0.25, 0.25, 0], ["V", "8f", 0.1404, 0.2327, 0.2611], ["O", "8f", 0.0396, 0.2804, 0.087], ["O", "8f", 0.1375, 0.0408, 0.8557], ["O", "8f", 0.1589, 0.4722, 0.4033], ["O", "8f", 0.2254, 0.2254, 0.2083]], "relaxed_in": "r²SCAN", "starting_structure": "a guess, made by putting other elements into another crystal's structure, and relaxing or resizing it with learned potentials"}, "ground_state": {"method": "r²SCAN", "program": "our DFT code", "energy_above_hull_meV_per_atom": 0, "magnetic_order": "none"}, "notes_on_the_results": {"notes": ["Aligned by the mean electrostatic potential, HSE06's valence-band top lies 0.72 eV below r²SCAN's, and its conduction-band bottom 0.49 eV above r²SCAN's, whose gap is 3.65 eV with the supercell's settings. These values leave out spin–orbit coupling, which hardly changes the ground state's gap. HSE06 can make a gap this wide too narrow, and both limits too hopeful. In our tests the limits were up to 0.7 eV too hopeful in main-group oxides and nitrides, and the gaps fell shortest in salts, while those of titanates and a tantalate were about right. The chemical potentials are bounded by the crystal's competing phases, calculated in our DFT code with r²SCAN at 0 K, and by O₂ at 1000 K and 1 bar, with free energies from CODATA and the NIST-JANAF tables. Any lower form of its own formula is ignored.", "p-type limit: 1.60 eV, counted from the valence-band top into the gap. With the Fermi level there, V on Sn (+) costs nothing. This is in the growth that favours p-type doping most, with chemical potentials, counted from the elements at 0 K, of −6.75 eV for Sr, −3.41 eV for Sn, −6.09 eV for V and −1.10 eV for O, in equilibrium with O₂ gas at 1000 K and 1 bar, solid SnO₂ from the Materials Project and solid Sr₂V₂O₇ from the Materials Project.", "In that growth, with the Fermi level at the valence-band top, the formation energies, in the order in which the donors would pin it, are −1.60 eV for V on Sn (+), −3.16 eV for interstitial Sr (2+), −2.92 eV for the O vacancy (2+), −2.79 eV for Sn on Sr (2+), −5.29 eV for Sr on O (4+), −4.80 eV for interstitial Sn (4+), −4.36 eV for interstitial V (4+, spin 1/2), −2.97 eV for interstitial Sn (3+, spin 1/2), −4.90 eV for interstitial V (5+), −2.89 eV for the VO₄ vacancy (3+), −2.83 eV for V on Sr (3+), −2.64 eV for Sr on O (3+, spin 1/2), −1.53 eV for interstitial Sn (2+), −1.48 eV for V on Sr (2+, spin 1/2), −4.07 eV for V on O (6+, spin 1/2), −2.54 eV for Sn on O (4+), −3.27 eV for Sn on O (6+), −2.55 eV for Sn on O (5+, spin 1/2), −3.05 eV for V on O (7+), −2.05 eV for V on O (5+), −1.11 eV for Sn on O (3+, spin 1/2), −1.35 eV for V on O (4+, spin 1/2), −0.21 eV for the O vacancy (+, spin 1/2), −0.35 eV for V on O (3+, spin 2), −0.12 eV for the VO₄ vacancy (2+, spin 1/2), 0.01 eV for Sn on Sr (+, spin 1/2), 0.39 eV for Sr on O (2+), 1.52 eV for Sn on O (2+), 1.01 eV for interstitial Sr (+, spin 1/2), 3.12 eV for V on O (2+, spin 3/2), 1.58 eV for interstitial Sn (+, spin 1/2), 4.19 eV for O on Sr (2+, spin 1), 6.68 eV for O on Sn (3+, spin 1/2), 6.33 eV for O on Sn (2+, spin 1), 3.40 eV for Sr on O (+, spin 1/2), 4.61 eV for O on Sr (+, spin 1/2), 4.66 eV for Sn on O (+, spin 1/2), 6.06 eV for V on O (+, spin 2), 6.96 eV for O on Sn (+, spin 1/2) and 8.69 eV for O on V (+). Where a defect costs more at a greater charge, by these energies it never takes that charge with the Fermi level in the gap. For a lower form of V on O (5+), a lower form of V on O (7+), a lower form of Sn on O (4+) and a lower form of Sn on O (6+) there is only a rough estimate from PBEsol, by which each would pin the Fermi level later. V on Sn (+) has 6 O at 1.85 to 1.90 Å, where Sn had 6 O at 2.02 to 2.07 Å.", "n-type limit: 0.66 eV, counted from the conduction-band bottom into the gap. With the Fermi level there, the Sr vacancy (2−) costs nothing. This is in the growth that favours n-type doping most, with chemical potentials, counted from the elements at 0 K, of −6.08 eV for Sr, −2.03 eV for Sn, −4.36 eV for V and −1.79 eV for O, in equilibrium with solid SnO₂ from the Materials Project, solid Sr₂V₃O₉ from the Materials Project and solid SrV₄O₁₀ from the Materials Project.", "In that growth, with the Fermi level at the conduction-band bottom, the formation energies, in the order in which the acceptors would pin it, are −1.33 eV for the Sr vacancy (2−), −0.62 eV for Sr on Sn (2−), −0.17 eV for the Sn vacancy (4−), 0.29 eV for interstitial O (2−), 1.02 eV for O on Sr (3−, spin 1/2), 1.83 eV for the V vacancy (5−), 2.22 eV for O on Sn (4−), 1.93 eV for the Sn vacancy (3−, spin 1/2), 2.79 eV for the V vacancy (4−, spin 1/2), 1.59 eV for O on Sr (2−), 0.98 eV for Sn on V (−), 3.55 eV for O on Sn (3−, spin 1/2), 1.71 eV for interstitial O (−, spin 1/2), 6.28 eV for O on V (3−), 2.17 eV for the Sr vacancy (−, spin 1/2), 8.07 eV for V on O (3−), 2.70 eV for Sr on Sn (−, spin 1/2), 5.47 eV for Sn on O (2−), 5.75 eV for O on Sn (2−), 6.51 eV for V on O (2−, spin 1/2), 3.72 eV for O on Sr (−, spin 1/2), 7.56 eV for O on V (2−, spin 1/2), 6.87 eV for V on O (−, spin 1), 8.20 eV for O on Sn (−, spin 1/2) and 9.15 eV for O on V (−). Where a defect costs more at a greater charge, by these energies it never takes that charge with the Fermi level in the gap. For O on Sr (4−), Sn on O (4−) and Sn on O (−) there is only a rough estimate from PBEsol, by which each would pin the Fermi level later. Around the Sr vacancy (2−), its 8 nearest O (at first 2.59 to 2.87 Å away) move by 0.1 to 0.3 Å outwards.", "O on Sr (4+), O on Sr (3+), O on V (3+), O on V (2+), O on Sn (4+) and V on O (8+) are left out, since each doesn't hold that charge here, and takes electrons from the valence band or from distant atoms. O on V (5−), O on V (4−), O on Sn (6−), O on Sn (5−), Sr on O (2−), Sr on O (−), Sn on V (3−) and Sn on V (2−) are left out, since each doesn't hold that charge here, and gives electrons to the conduction band or to distant atoms. Whether a defect holds a charge was tested only in PBEsol or r²SCAN, so a state that is left out might be held with the Fermi level between r²SCAN's band edge and HSE06's. A hole or an electron in a wide orbital that is made of a band's own states is taken to move with that band's edge from r²SCAN to HSE06. The formation energies above include that change, which is 0.49 eV for interstitial Sr (+, spin 1/2) and 0.98 eV for V on O (3−).", "A separate study of V on Sn found a state at a charge of −1 that isn't counted here. In the same growth it would put the n-type limit at 1.14 eV, so the one that is given may be too hopeful."]}, "run_times": {"this_property": ["Our DFT code, HSE06 single point with band energies (24 atoms, 16 k-points, bands at 2 k-points): 61 s on 16 vCPUs (Intel Xeon).", "Our DFT code, r²SCAN single point with band energies (24 atoms, 60 k-points, bands at 4 k-points): 9 s on 16 vCPUs (Intel Xeon).", "Our DFT code, r²SCAN DFPT Γ-point phonons, permittivity and Born charges with their ground state (24 atoms, 24 k-points, further k-points of its own for the field's response): 54 s on 16 vCPUs (Intel Xeon).", "pydefect, finite-size charge corrections, 253 runs: 2 to 4 s each on 4 vCPUs, summing to 11 min.", "Its runs, timed or not, include those on the perfect crystal, and any on an element, but not those behind its hull of competing phases."]}}